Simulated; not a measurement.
{"formula": "Na2PbMgF6", "space_group": "R3", "property": "electric field gradients and quadrupole couplings", "method": {"name": "r²SCAN", "program": "dft", "known_error": "In our tests on 74 crystals, 83 quadrupole couplings of various elements lay typically 10% from the measured ones, and within 25% four times in five, though small ones can be far off."}, "notes": ["The gradients are for atoms at rest. Vzz is the tensor's principal value of largest size. A coupling is the size of eQVzz/h, for the isotope's tabulated quadrupole moment Q (Stone, IAEA, INDC(NDS)-0833, 2021). A site's number counts its element's sites in the structure's order.", "Spin–orbit coupling is left out, which can move the gradients at and beside Pb. In our tests it moved some heavy elements' by next to nothing, and Bi's in Bi₂Se₃ by over half.", "We haven't compared a gradient at Pb with measurement, so the known error doesn't cover it.", "The remaining notes are on the crystal's structure and ground state.", "Without spin–orbit coupling, the gap in r²SCAN of a halide of Tl or Pb is typically about 10% too narrow.", "With spin–orbit coupling a gap in r²SCAN is usually too narrow, so it needn't be nearer the real one than the gap without."], "values": {"sites": {"Na1": {"Vzz_1e21_V_per_m2": 1.06, "asymmetry": 0.0, "Vzz_axis": "along c", "isotope": "23Na", "quadrupole_coupling_size_MHz": 2.66, "highest_NQR_line_MHz": 1.33}, "Na2": {"Vzz_1e21_V_per_m2": 0.113, "asymmetry": 0.0, "Vzz_axis": "along c", "isotope": "23Na", "quadrupole_coupling_size_MHz": 0.284, "highest_NQR_line_MHz": 0.142}, "Pb": {"Vzz_1e21_V_per_m2": 7.29, "asymmetry": 0.0}, "Mg": {"Vzz_1e21_V_per_m2": 0.085, "asymmetry": 0.0, "isotope": "25Mg", "quadrupole_coupling_size_MHz": 0.409, "highest_NQR_line_MHz": 0.123}, "F1": {"Vzz_1e21_V_per_m2": 3.11, "asymmetry": 0.26}, "F2": {"Vzz_1e21_V_per_m2": 3.72, "asymmetry": 0.42}}}, "structure": {"cell": {"a": 5.696, "c": 15.016}, "sites": [["Na", "3a", 0, 0, 0], ["Na", "3a", 0, 0, 0.4893], ["Pb", "3a", 0, 0, 0.2119], ["Mg", "3a", 0, 0, 0.6984], ["F", "9b", 0.0166, 0.2783, 0.6106], ["F", "9b", 0.0145, 0.6377, 0.4309]], "relaxed_in": "r²SCAN", "starting_structure": "a calculated one from the Alexandria database"}, "ground_state": {"method": "r²SCAN", "program": "dft", "energy_above_hull_meV_per_atom": 58, "magnetic_order": "none"}, "run_times": {"this_property": ["r²SCAN single point with electric field gradients (10 atoms, 320 k-points): 19 s on 4 vCPUs (Intel Xeon)."]}}